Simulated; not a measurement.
{"formula": "Ca2RhN2", "space_group": "C2/m", "property": "electric field gradients and quadrupole couplings", "method": {"name": "r²SCAN", "program": "dft", "known_error": "In our tests on 74 crystals, none a known magnet or with a U, 83 quadrupole couplings lay typically 10% from the measured ones, but small ones can be far off, and in four salts with nearly degenerate d orbitals Fe's Mössbauer splittings were mostly 1.6 to 3 times too large."}, "notes": ["The gradients are for atoms at rest. Vzz is the tensor's principal value of largest size. A coupling is the size of eQVzz/h, for the isotope's tabulated quadrupole moment Q (Stone, IAEA, INDC(NDS)-0833, 2021). A site's number counts its element's sites in the structure's order.", "The gradients are those of the magnetic state, whose order, uneven filling of the orbitals or slight distortion can give a site a gradient or an asymmetry that the structure's symmetry forbids. Where it makes a site's atoms differ, the largest is given. An NQR line leaves out the hyperfine field of that order, which would split it.", "The remaining notes are on the crystal's structure and ground state.", "r²SCAN can give a metal moments that are too large, or that the real one lacks, and can choose the wrong order."], "caution": "Some of these results are doubtful; see the notes after them.", "values": {"sites": {"Ca1": {"Vzz_1e21_V_per_m2": -2.75, "asymmetry": 0.54, "isotope": "43Ca", "quadrupole_coupling_size_MHz": 2.72, "highest_NQR_line_MHz": 0.565}, "Ca2": {"Vzz_1e21_V_per_m2": 3.22, "asymmetry": 0.97, "isotope": "43Ca", "quadrupole_coupling_size_MHz": 3.17, "highest_NQR_line_MHz": 0.612}, "Rh": {"Vzz_1e21_V_per_m2": -10.9, "asymmetry": 0.53}, "N1": {"Vzz_1e21_V_per_m2": -1.73, "asymmetry": 0.12, "Vzz_axis": "at 73° to its shortest bond (to Rh)", "isotope": "14N", "quadrupole_coupling_size_MHz": 0.854, "highest_NQR_line_MHz": 0.666}, "N2": {"Vzz_1e21_V_per_m2": 3.51, "asymmetry": 0.43, "Vzz_axis": "along a", "isotope": "14N", "quadrupole_coupling_size_MHz": 1.74, "highest_NQR_line_MHz": 1.49}}}, "structure": {"cell": {"a": 10.948, "b": 4.93, "c": 6.781, "beta": 120.54}, "sites": [["Ca", "4i", 0.0386, 0, 0.2676], ["Ca", "4i", 0.3196, 0, 0.9007], ["Rh", "4i", 0.3667, 0, 0.3884], ["N", "4i", 0.1825, 0, 0.099], ["N", "4i", 0.4778, 0, 0.7146]], "relaxed_in": "r²SCAN", "starting_structure": "a calculated one from the Alexandria database"}, "ground_state": {"method": "r²SCAN", "program": "dft", "energy_above_hull_meV_per_atom": 51, "magnetic_order": "antiferromagnetic"}, "notes_on_the_results": {"notes": ["By Löwdin's projections, N1's p orbital along the axis of Vzz holds 1.46 electrons, and the two across it 1.39 each on average; N2's p orbital along the axis of Vzz holds 1.31 electrons, and the two across it 1.41 each on average. These counts move charge from anions to cations, so they compare only between sites with like neighbours, and to about 0.03 electron. In our tests an imbalance of under 0.2 electron followed the gradient poorly.", "At Ca1, Ca2 and Rh, a coarser mesh of k-points may change the gradient by up to a quarter, or by 0.04 × 10²¹ V/m² where it is small.", "Where the asymmetry is near 1, Vzz's sign and axis say little.", "The remaining notes are on the crystal's structure and ground state.", "In its magnetic order, a distortion strains the crystal by up to 0.2%, which is averaged out in the structure that is given.", "The ground state's bands, in r²SCAN, touch or overlap only slightly, and that functional can close a real gap.", "The ground state leaves out spin–orbit coupling, which is strong on Rh, and can change or remove the moments, and with them the order and any gap."]}, "run_times": {"this_property": ["r²SCAN single point with electric field gradients, 2 runs (20 atoms, spin-polarised): 3.6 min (300 k-points) and 7.5 min (693 k-points) on 16 vCPUs (Intel Xeon).", "r²SCAN single point (20 atoms, 288 k-points, spin-polarised): 3.8 min on 16 vCPUs (Intel Xeon).", "Together these used 4.0 vCPU-hours."]}}